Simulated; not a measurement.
{"material": "TaC on AlGaN₂(000-1)", "family": "contacts to nitride semiconductors", "design": {"semiconductor": "AlGaN2", "face": "(000-1)", "contact": "TaC"}, "name": "TaC on AlGaN₂(000-1)", "semiconductor": "AlGaN2", "semiconductor_face": "(000-1)", "contact": "TaC", "contact_structure": "rock salt", "contact_space_group": "Fm-3m", "spin": "none, so any magnetic order is left out", "terminating_element": null, "segregated_element": null, "method": "Periodic cells of alternating semiconductor and contact, each with two interfaces and its own orientation of the contact, which takes the strain. The learned potential PET-MAD chose each cell's endings and arrangement. Our DFT code then relaxed all but the semiconductor's middle in r²SCAN (PAW, 480 eV). A barrier joins r²SCAN's Fermi level to the bulk's HSE06 band edges through the electrostatic potential in that middle, with spin–orbit coupling in the valence edge. It is the named face's, and the interface energy is the mean of that face's and the opposite one's. The interface energy is against the bulk semiconductor and the strained contact, whose strain energy is the learned potential's, at the chemical potentials given, which are in the middle of any range that is left free, and against the pure element for any added atoms. That with no reservoir has each cell at the potentials that favour it least, of those that the two crystals allow with the difference between the two mixed elements held as given. A relaxation has settled once its forces are under 0.12 eV/Å and the next step promises under 0.03 eV, or once they are under 0.35 eV/Å and two steps have gained under 0.03 eV.", "check_against_measurements": {"summary": "This method failed its comparison with measurements on such contacts. Against published electron barriers of 13 contacts on GaN and AlN, it was 1.16 eV off (root mean square), though studies of n-type and p-type layers differ by more than that among themselves. Within one study, the difference between two contacts was 1.00 eV off, which is worse than the 0.42 eV of predicting none. AlGaN₂, BN, most compounds and interface energies are unchecked. That comparison came before the search was made to favour stoichiometric faces, and a rerun of most of its cases was still worse than predicting none. The calculated gaps of GaN and AlN are 3.15 and 5.61 eV, against a measured 3.43 (Liu et al., MRS Proceedings) and 6.02 (Physical Review B 82, 075208, 2010). So these values are this method's, and aren't known to be a real contact's.", "properties": {}}, "notes": ["across this face the ordered alloy is a stack of pure planes, and each face is tried with only three of its four endings, so which parent compound's layer the contact meets, and a surplus of up to a plane, needn't be a preference", "on this polar face the barrier is rough, as the potential's slope in the semiconductor's middle is followed in a straight line to the face", "every interface is clean and at 0 K; the search lets the outer 3 to 4 Å of each crystal mix, which for a reactive metal can take up most or all of the contact, as that may be only 11 Å thick", "the search is short and can miss the lowest arrangement, and the barriers have no image lowering or band bending", "the k-mesh is shifted to leave out the zone's centre, so states at a band's very edge aren't sampled; a negative barrier means that the Fermi level lies in the band, and its size is rough", "VASP supplied the band edges' small steps from the k-mesh to the true extrema, and the spin–orbit shift", "the two mixed elements' chemical potentials differ as the energies of formation of AlN and GaN do, or as nearly as the contact allows", "in choosing the cells, any more or less N than a stoichiometric face has was priced at whichever end of the semiconductor's range of chemical potentials favours it least", "AlGaN₂ is an ordered crystal, which stands for the alloy with equal parts", "the search could add or remove outer atoms, so the element that meets the contact needn't be the one that usually ends this face"], "caution": "Some of these results are doubtful; see the notes after them.", "electron_barrier_eV": 1.47, "hole_barrier_eV": 2.72, "hse06_band_gap_eV": 4.18, "interface_energy_J_per_m2": -0.51, "interface_energy_with_no_reservoir_J_per_m2": 1.0, "values_are": "means over the cells", "cells_without_a_result": 0, "barrier_standard_error_eV": 0.2, "barrier_standard_error_is": "from these cells' scatter", "chemical_potentials_against_the_elements_eV": {"Al": -2.6, "Ga": -0.65, "N": -0.65, "Ta": -0.74, "C": -0.74}, "cells": [{"contact_face": "(111)", "contact_strains_percent": [-0.3, -0.3], "area_angstrom2": 25.7, "formula": "C15Al11Ga12N27Ta19", "electron_barrier_eV": 1.26, "hole_barrier_eV": 2.92, "interface_energy_J_per_m2": -0.69, "rough_electron_barrier_at_the_opposite_face_eV": 1.97, "k_mesh": [6, 6, 1], "largest_force_eV_per_angstrom": 0.077, "relaxation_settled": true, "thickest_mixed_layer_angstrom": 0.1, "contact_atoms": 34, "contact_atoms_over_3.6_angstrom_from_the_semiconductors": 24, "structure_from_the_learned_potential": {"lattice_angstrom": [[4.718, 2.724, 0.0], [-4.718, 2.724, 0.0], [-1.572, 0.907, 36.479]], "species": ["Ta", "Ta", "Ta", "C", "C", "C", "Ta", "Ta", "Ta", "N", "N", "N", "Ga", "Ga", "Ga", "N", "N", "N", "Al", "Al", "Al", "N", "N", "N", "Ga", "Ga", "Ga", "N", "N", "N", "Al", "Al", "Al", "N", "N", "N", "Ga", "Ga", "Ga", "N", "N", "N", "Al", "Al", "Al", "N", "N", "N", "Ga", "Ga", "Ga", "N", "N", "N", "Al", "Al", "Ta", "N", "N", "N", "Ta", "Ta", "Ta", "C", "C", "C", "Ta", "Ta", "Ta", "C", "C", "C", "Ta", "Ta", "Ta", "C", "C", "C", "Ta", "Ta", "Ta", "C", "C", "C"], "cartesian_positions_angstrom": [[0.003, 3.626, -13.52], [3.149, 3.626, -13.52], [-3.142, 3.625, -13.52], [1.576, 2.72, -12.247], [-1.57, 2.719, -12.247], [0.003, 5.443, -12.247], [0.002, 1.812, -10.984], [-3.143, 1.812, -10.983], [3.148, 1.812, -10.983], [0.002, 3.626, -9.863], [3.147, 3.626, -9.863], [-3.143, 3.626, -9.863], [-1.572, 0.907, -7.916], [0.001, 3.631, -7.916], [-3.144, 3.631, -7.916], [-1.572, 2.723, -7.279], [-4.717, 2.723, -7.279], [1.574, 2.723, -7.279], [-1.572, 2.723, -5.376], [0.001, -0.001, -5.376], [1.574, 2.723, -5.376], [-3.145, 3.631, -4.812], [-1.573, 0.906, -4.812], [0.0, 3.631, -4.812], [-3.145, 3.632, -2.846], [-1.573, 0.908, -2.846], [0.0, 3.632, -2.846], [-1.573, 2.724, -2.178], [0.0, 0.0, -2.178], [1.573, 2.724, -2.178], [-1.573, 2.724, -0.286], [0.0, 0.0, -0.286], [1.573, 2.724, -0.286], [-3.145, 3.632, 0.286], [-1.573, 0.908, 0.286], [0.0, 3.632, 0.286], [-3.145, 3.632, 2.252], [-1.573, 0.908, 2.252], [0.0, 3.632, 2.252], [-1.573, 2.724, 2.919], [0.0, 0.0, 2.919], [1.573, 2.724, 2.919], [-1.572, 2.725, 4.796], [0.001, 0.001, 4.796], [1.574, 2.724, 4.792], [-3.145, 3.636, 5.398], [-1.576, 0.906, 5.398], [0.004, 3.63, 5.398], [0.002, 3.632, 7.334], [3.143, 3.632, 7.334], [1.573, 0.912, 7.334], [-0.0, 0.001, 8.011], [-1.573, 2.726, 8.011], [1.572, 2.726, 8.092], [-4.716, 2.725, 9.876], [-1.569, 2.726, 9.876], [1.576, 2.724, 10.202], [-1.456, 0.975, 10.502], [-3.143, 3.5, 10.502], [-0.111, 3.698, 10.502], [1.573, 0.948, 12.704], [0.035, 3.61, 12.702], [3.111, 3.612, 12.704], [-1.571, 2.723, 13.838], [0.001, 5.446, 13.838], [1.573, 2.722, 13.931], [-3.142, 1.831, 15.145], [-1.553, 4.526, 15.146], [-0.015, 1.802, 15.147], [-3.143, 3.636, 16.476], [0.008, 3.625, 16.476], [-1.577, 0.901, 16.477], [-1.57, 2.72, 17.784], [1.575, 2.72, 17.796], [-4.716, 2.72, 17.784], [-0.001, 1.81, 19.058], [-1.568, 4.534, 19.058], [-3.144, 1.815, 19.058], [-3.143, 3.627, 20.348], [0.003, 3.626, 20.348], [-1.572, 0.902, 20.348], [-1.57, 2.719, 21.636], [1.575, 2.719, 21.637], [-4.716, 2.719, 21.636]]}, "structure_relaxed_in_r2scan": {"lattice_angstrom": [[4.718, 2.724, 0.0], [-4.718, 2.724, 0.0], [-1.573, 0.924, 36.501]], "species": ["Ta", "Ta", "Ta", "C", "C", "C", "Ta", "Ta", "Ta", "N", "N", "N", "Ga", "Ga", "Ga", "N", "N", "N", "Al", "Al", "Al", "N", "N", "N", "Ga", "Ga", "Ga", "N", "N", "N", "Al", "Al", "Al", "N", "N", "N", "Ga", "Ga", "Ga", "N", "N", "N", "Al", "Al", "Al", "N", "N", "N", "Ga", "Ga", "Ga", "N", "N", "N", "Al", "Al", "Ta", "N", "N", "N", "Ta", "Ta", "Ta", "C", "C", "C", "Ta", "Ta", "Ta", "C", "C", "C", "Ta", "Ta", "Ta", "C", "C", "C", "Ta", "Ta", "Ta", "C", "C", "C"], "cartesian_positions_angstrom": [[0.002, 3.63, -13.516], [3.146, 3.63, -13.518], [-3.147, 3.629, -13.516], [1.575, 2.714, -12.249], [-1.572, 2.715, -12.248], [-0.002, 5.438, -12.249], [-0.0, 1.803, -10.991], [-3.145, 1.803, -10.991], [3.146, 1.806, -10.982], [-0.002, 3.628, -9.866], [3.146, 3.627, -9.864], [-3.143, 3.628, -9.866], [-1.573, 0.908, -7.93], [-0.0, 3.632, -7.932], [-3.145, 3.632, -7.932], [-1.573, 2.724, -7.273], [-4.718, 2.724, -7.273], [1.572, 2.724, -7.273], [-1.573, 2.724, -5.382], [0.0, 0.0, -5.382], [1.573, 2.724, -5.382], [-3.145, 3.632, -4.804], [-1.573, 0.908, -4.804], [-0.0, 3.632, -4.804], [-3.145, 3.632, -2.846], [-1.573, 0.908, -2.846], [0.0, 3.632, -2.846], [-1.573, 2.724, -2.178], [0.0, 0.0, -2.178], [1.573, 2.724, -2.178], [-1.573, 2.724, -0.286], [0.0, 0.0, -0.286], [1.573, 2.724, -0.286], [-3.145, 3.632, 0.286], [-1.573, 0.908, 0.286], [0.0, 3.632, 0.286], [-3.145, 3.632, 2.252], [-1.573, 0.908, 2.252], [0.0, 3.632, 2.252], [-1.573, 2.724, 2.919], [0.0, 0.0, 2.919], [1.573, 2.724, 2.919], [-1.573, 2.723, 4.813], [0.001, -0.0, 4.813], [1.572, 2.724, 4.804], [-3.145, 3.638, 5.389], [-1.578, 0.904, 5.389], [0.005, 3.629, 5.389], [0.014, 3.623, 7.349], [3.132, 3.623, 7.349], [1.573, 0.923, 7.349], [0.0, -0.001, 7.986], [-1.573, 2.723, 7.986], [1.573, 2.723, 8.092], [-4.718, 2.722, 9.861], [-1.572, 2.722, 9.861], [1.573, 2.722, 10.32], [-1.448, 0.978, 10.462], [-3.145, 3.486, 10.464], [-0.124, 3.702, 10.462], [1.573, 0.916, 12.691], [0.011, 3.619, 12.692], [3.135, 3.619, 12.692], [-1.574, 2.718, 13.871], [0.002, 5.442, 13.871], [1.573, 2.719, 13.928], [-3.145, 1.834, 15.175], [-1.553, 4.52, 15.172], [-0.019, 1.796, 15.172], [-3.145, 3.631, 16.496], [0.002, 3.628, 16.497], [-1.574, 0.904, 16.496], [-1.571, 2.732, 17.832], [1.573, 2.728, 17.798], [-4.718, 2.732, 17.832], [0.004, 1.818, 19.08], [-1.576, 4.542, 19.079], [-3.145, 1.817, 19.079], [-3.145, 3.638, 20.357], [0.004, 3.626, 20.354], [-1.576, 0.901, 20.354], [-1.573, 2.729, 21.662], [1.573, 2.729, 21.666], [-4.717, 2.729, 21.662]]}}, {"contact_face": "(111)", "contact_strains_percent": [-0.3, -0.3], "area_angstrom2": 25.7, "formula": "C15Al11Ga13N27Ta18", "electron_barrier_eV": 1.67, "hole_barrier_eV": 2.51, "interface_energy_J_per_m2": -0.33, "rough_electron_barrier_at_the_opposite_face_eV": 1.88, "k_mesh": [6, 6, 1], "largest_force_eV_per_angstrom": 0.02, "relaxation_settled": true, "thickest_mixed_layer_angstrom": 0.0, "contact_atoms": 33, "contact_atoms_over_3.6_angstrom_from_the_semiconductors": 24, "structure_from_the_learned_potential": {"lattice_angstrom": [[4.718, 2.724, 0.0], [-4.718, 2.724, 0.0], [1.57, -0.901, 36.408]], "species": ["Ta", "Ta", "Ta", "C", "C", "C", "Ta", "Ta", "Ta", "N", "N", "N", "Ga", "Ga", "Ga", "N", "N", "N", "Al", "Al", "Al", "N", "N", "N", "Ga", "Ga", "Ga", "N", "N", "N", "Al", "Al", "Al", "N", "N", "N", "Ga", "Ga", "Ga", "N", "N", "N", "Al", "Al", "Al", "N", "N", "N", "Ga", "Ga", "Ga", "N", "N", "N", "Al", "Al", "Ga", "N", "N", "N", "Ta", "Ta", "Ta", "C", "C", "C", "Ta", "Ta", "Ta", "C", "C", "C", "Ta", "Ta", "Ta", "C", "C", "C", "Ta", "Ta", "Ta", "C", "C", "C"], "cartesian_positions_angstrom": [[3.149, 3.628, -13.522], [0.005, 3.628, -13.522], [-3.142, 3.628, -13.522], [-1.568, 4.538, -12.246], [0.004, 1.814, -12.246], [1.577, 4.538, -12.246], [1.578, 2.727, -10.983], [0.005, 0.003, -10.983], [-1.568, 2.726, -10.982], [0.004, 3.628, -9.865], [3.149, 3.628, -9.865], [-3.142, 3.628, -9.865], [-1.572, 0.907, -7.919], [0.001, 3.631, -7.919], [1.574, 0.907, -7.919], [0.0, -0.001, -7.28], [-1.572, 2.723, -7.28], [1.573, 2.723, -7.28], [-1.571, 2.723, -5.377], [0.001, -0.0, -5.377], [1.574, 2.723, -5.377], [-3.145, 3.631, -4.816], [-1.573, 0.907, -4.816], [0.0, 3.631, -4.816], [-3.145, 3.632, -2.846], [-1.573, 0.908, -2.846], [0.0, 3.632, -2.846], [-1.573, 2.724, -2.178], [0.0, 0.0, -2.178], [1.573, 2.724, -2.178], [-1.573, 2.724, -0.286], [0.0, 0.0, -0.286], [1.573, 2.724, -0.286], [-3.145, 3.632, 0.286], [-1.573, 0.908, 0.286], [0.0, 3.632, 0.286], [-3.145, 3.632, 2.252], [-1.573, 0.908, 2.252], [0.0, 3.632, 2.252], [-1.573, 2.724, 2.919], [0.0, 0.0, 2.919], [1.573, 2.724, 2.919], [-1.571, 2.724, 4.804], [0.002, 0.0, 4.801], [1.574, 2.724, 4.801], [-3.146, 3.633, 5.395], [-1.572, 0.906, 5.395], [0.002, 3.632, 5.395], [1.566, 0.914, 7.341], [0.008, 3.638, 7.341], [3.146, 3.625, 7.341], [-1.573, 2.725, 7.998], [1.573, 2.725, 8.038], [0.0, 5.449, 8.038], [1.576, 2.726, 9.916], [-4.716, 2.726, 9.916], [-1.57, 2.726, 9.925], [3.148, 3.584, 10.54], [1.531, 0.934, 10.54], [0.046, 3.658, 10.54], [1.576, 0.912, 12.634], [0.004, 3.637, 12.635], [-1.569, 0.913, 12.634], [0.005, 1.819, 13.777], [3.148, 1.824, 13.777], [-3.146, 1.819, 13.778], [1.577, 2.727, 15.081], [0.004, 0.003, 15.081], [-1.568, 2.727, 15.083], [-1.57, 0.912, 16.405], [0.002, 3.636, 16.405], [1.575, 0.912, 16.405], [3.148, 1.82, 17.714], [0.003, 1.821, 17.714], [-3.142, 1.821, 17.714], [-1.571, 2.728, 18.987], [0.002, 0.004, 18.987], [1.574, 2.728, 18.987], [-1.57, 0.913, 20.278], [0.003, 3.637, 20.278], [1.576, 0.913, 20.278], [3.147, 1.82, 21.564], [0.002, 1.821, 21.564], [-3.144, 1.82, 21.564]]}, "structure_relaxed_in_r2scan": {"lattice_angstrom": [[4.718, 2.724, 0.0], [-4.718, 2.724, 0.0], [1.574, -0.924, 36.415]], "species": ["Ta", "Ta", "Ta", "C", "C", "C", "Ta", "Ta", "Ta", "N", "N", "N", "Ga", "Ga", "Ga", "N", "N", "N", "Al", "Al", "Al", "N", "N", "N", "Ga", "Ga", "Ga", "N", "N", "N", "Al", "Al", "Al", "N", "N", "N", "Ga", "Ga", "Ga", "N", "N", "N", "Al", "Al", "Al", "N", "N", "N", "Ga", "Ga", "Ga", "N", "N", "N", "Al", "Al", "Ga", "N", "N", "N", "Ta", "Ta", "Ta", "C", "C", "C", "Ta", "Ta", "Ta", "C", "C", "C", "Ta", "Ta", "Ta", "C", "C", "C", "Ta", "Ta", "Ta", "C", "C", "C"], "cartesian_positions_angstrom": [[3.145, 3.638, -13.524], [0.001, 3.638, -13.524], [-3.145, 3.637, -13.523], [-1.572, 4.549, -12.252], [0.0, 1.825, -12.252], [1.573, 4.549, -12.252], [1.573, 2.736, -10.993], [0.001, 0.011, -10.993], [-1.572, 2.735, -10.993], [0.001, 3.637, -9.872], [3.146, 3.637, -9.872], [-3.145, 3.637, -9.872], [-1.572, 0.907, -7.934], [0.0, 3.631, -7.934], [1.573, 0.907, -7.934], [0.0, -0.001, -7.275], [-1.573, 2.723, -7.275], [1.573, 2.723, -7.274], [-1.572, 2.723, -5.382], [0.0, -0.001, -5.382], [1.573, 2.723, -5.382], [-3.145, 3.631, -4.806], [-1.573, 0.908, -4.806], [0.0, 3.631, -4.806], [-3.145, 3.632, -2.846], [-1.573, 0.908, -2.846], [0.0, 3.632, -2.846], [-1.573, 2.724, -2.178], [0.0, 0.0, -2.178], [1.573, 2.724, -2.178], [-1.573, 2.724, -0.286], [0.0, 0.0, -0.286], [1.573, 2.724, -0.286], [-3.145, 3.632, 0.286], [-1.573, 0.908, 0.286], [0.0, 3.632, 0.286], [-3.145, 3.632, 2.252], [-1.573, 0.908, 2.252], [0.0, 3.632, 2.252], [-1.573, 2.724, 2.919], [0.0, 0.0, 2.919], [1.573, 2.724, 2.919], [-1.572, 2.725, 4.815], [0.0, 0.001, 4.81], [1.573, 2.724, 4.81], [-3.148, 3.634, 5.387], [-1.572, 0.906, 5.387], [0.004, 3.634, 5.387], [1.565, 0.914, 7.348], [0.009, 3.638, 7.348], [3.146, 3.623, 7.348], [-1.572, 2.725, 7.971], [1.574, 2.725, 8.025], [0.001, 5.449, 8.025], [1.574, 2.723, 9.925], [-4.717, 2.723, 9.925], [-1.572, 2.723, 9.924], [3.146, 3.587, 10.502], [1.536, 0.928, 10.501], [0.04, 3.652, 10.501], [1.57, 0.919, 12.605], [0.006, 3.644, 12.605], [-1.571, 0.911, 12.606], [0.002, 1.826, 13.792], [3.147, 1.826, 13.793], [-3.144, 1.826, 13.792], [1.574, 2.734, 15.096], [0.002, 0.01, 15.096], [-1.571, 2.734, 15.092], [-1.571, 0.915, 16.411], [0.002, 3.639, 16.412], [1.575, 0.915, 16.412], [3.147, 1.817, 17.716], [0.001, 1.818, 17.716], [-3.143, 1.818, 17.716], [-1.571, 2.724, 18.988], [0.002, 0.0, 18.987], [1.574, 2.724, 18.987], [-1.571, 0.906, 20.271], [0.002, 3.63, 20.271], [1.574, 0.906, 20.271], [3.147, 1.812, 21.57], [0.002, 1.813, 21.571], [-3.144, 1.813, 21.571]]}}], "notes_on_the_results": {"notes": ["in cell 1 one or more of the contact's atoms have at least four N neighbours, as in their nitride, which the mixed layer's thickness can miss; the barrier is that of this reacted interface", "in cells 1 and 2 the two interfaces together hold much more N than the semiconductor's formula gives, as the search could add and remove atoms; a real contact with less N to draw on could have another barrier", "a negative interface energy may mean that the two crystals gain by reacting, or may come from where a free chemical potential was put in its range. The barrier is that of the arrangements found, and another search could give a different one", "the search could add or remove atoms at the chemical potentials given, as if from a reservoir, and the interface energy includes what that gained; had the two crystals been their only source, with pure elements left over or the alloy's proportions shifted, the same cells would give 1.00 J/m², or less if those elements reacted in turn"]}, "run_times": ["structure search with the learned potential PET-MAD, 3 runs (84 to 196 atoms): 570 to 1,165 s each on 16 vCPUs (AMD EPYC).", "r²SCAN relaxation in our DFT code, 2 runs (84 atoms): 123 to 126 s each on 16 vCPUs (AMD EPYC).", "r²SCAN single point in our DFT code (84 atoms): 221 s on 16 vCPUs (AMD EPYC).", "r²SCAN single point in our DFT code (84 atoms): 93 s on 16 vCPUs (AMD EPYC)."]}